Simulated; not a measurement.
{"material": "amorphous SiO₂/largely crystalline HfO₂ with an oxide layer of 50% Al and 50% Mg, at 3.6×10¹⁴ cations/cm²", "family": "thinner and thicker dipole layers between amorphous silica and largely crystalline hafnia", "design": {"dopant": "Mg", "codopant": "Al", "share": 50, "cations": 4}, "added_cations_1e14_per_cm2": {"Al": 1.81, "Mg": 1.81}, "method": "Learned potentials made this structure. NEP89 quenched the two films, and PET-MAD relaxed them, and then, with every mass set to 25 u, melted the middle of the stack at 5000 K, held it at 3200 K for 4.5 ps, cooled it to 1400 K in 9 ps and then to 100 K, and relaxed it. r²SCAN at 500 eV (PAW, Γ point, dipole correction) then relaxed it for up to 12 steps, towards 0.12 eV/Å. Atoms tagged 0 stayed where the potentials put them, and those tagged 2 moved as one body. The undoped stacks' and crystalline oxides' values were calculated beforehand in the DFT code, with the same PAW files. A threshold shift is the vacuum step of a blank, which is the same stack with a layer of HfO₂, less this stack's. The blank's layer has as many cations as this one. What HSE06 adds to the blank is taken from a blank with eight. No cell was tested for whether bonds still join the silica to the hafnia.", "check_against_measurements": "At this dose the method failed its check. With La, Al and Y, mean shifts from the blank were 0.165 V off, where predicting no shift gives 0.166, though the three came out in the measured order. From the stack with no layer, which wasn't the check's zero, they were 0.05 V off. The measured values were interpolated or scaled from other doses, and the other elements and quantities are unchecked at this one. Measured with Al alone, in other stacks: +40 mV for each 10¹⁴/cm² (Suarez-Segovia et al., IEEE Electron Device Letters), and +0.12 V for 0.56 nm of its oxide (Zheng et al., IEEE Transactions on Electron Devices, 2022). Measured with Mg alone, in other stacks: −0.2 V (Ritzenthaler et al., ICICDT 2015) and −0.5 V (Sato et al., VLSI Symposium 2008), both at unknown doses.", "limits": "There is no silicon channel, gate metal or fixed charge, and the layer was put at the interface by hand. The potentials have no explicit long-range electrostatics. PET-MAD's energies favour large dipoles more than r²SCAN's do, so it probably exaggerates differences between layers. The slab's free faces can set its gap. The melt's height is fixed by an assumed volume for each oxide, which the added thickness mostly repeats.", "note": "This is one small glass. Its step scatters from glass to glass by 0.6 to 1.2 V, depending on the layer, so only the mean of many is a prediction. A state's shares are as the DFT code divides it among the atoms, and another division would give other shares.", "zero_of_the_shifts": "The blank only adds HfO₂ to HfO₂, which should shift nothing, yet its vacuum step lies 0.21 ± 0.05 V from that of the stack with no layer, for an unknown cause. So the zero of these shifts is unsure by about that much, and those from the blank were mostly more negative than the measured ones. This layer's mean shift is negative from the blank and positive from the stack with no layer, so the calculation doesn't show which way it moves a threshold.", "threshold_shift_of_all_cells_V": {"mean": -0.054, "standard_error": 0.075, "cells": 126, "mean_from_the_stack_with_no_layer": 0.156}, "r2SCAN": {"vacuum_step_hafnia_less_silica_eV": -1.76, "slab_gap_eV": 4.395, "highest_filled_state_shares": {"O": 0.95, "Si": 0.03, "Hf": 0.01, "Mg": 0.01, "Al": 0.0}, "lowest_empty_state_shares": {"O": 0.43, "Si": 0.0, "Hf": 0.57, "Mg": 0.0, "Al": 0.0}, "threshold_shift_V": 0.802, "largest_force_left_eV_per_angstrom": 0.067, "dopants": {"Al": {"effective_coordination_number": 4.37, "oxygen_bond_angstrom": 1.825, "share_of_its_oxygens_on_Si": 0.22, "share_of_its_oxygens_on_Hf": 0.89}, "Mg": {"effective_coordination_number": 4.02, "oxygen_bond_angstrom": 2.002, "share_of_its_oxygens_on_Si": 0.75, "share_of_its_oxygens_on_Hf": 0.38}}, "Si_O_Si_bridges": 43, "oxygens_on_one_Si": 11, "O_O_bonds": 0}, "structure_from_the_learned_potentials": {"cell_angstrom": [10.5, 10.5, 28.0], "elements": "O O O Si O O Si Si O O O O O O Si O O Si Si O O O Si O O Si Si Si Si O O O Si Si O O O O O O O O O Si O Si O O O O O O Si Si Si O Si O Si O Si O O Si O Si Si O O O O O O O Hf O O O Hf O O O Hf O O O O Hf Hf Hf O Hf Hf Hf O Hf Hf O Hf O Hf Hf O O O Hf Hf O O O O O Hf O O O Hf O O O Hf Hf O Hf O Hf Hf O O O O O O O O O Hf O O O O O O O O O Mg O Mg O Al O Al", "tags": "001010111011001110000110000011110101011110001100110011000111111100001100212122211211121222112121112111212212211112122212222121111112221122221212111111111", "positions_angstrom": [[1.993, 1.491, 9.06], [4.124, 2.274, 7.663], [10.392, 1.655, 11.575], [9.264, 4.665, 6.139], [8.799, 9.294, 10.469], [5.684, 2.677, 5.632], [4.936, 8.89, 9.251], [3.339, 3.74, 11.413], [8.017, 1.164, 10.36], [8.797, 4.752, 7.693], [4.796, 7.202, 14.013], [0.734, 5.784, 9.915], [2.145, 7.383, 8.123], [10.11, 0.345, 8.815], [6.141, 6.253, 9.604], [1.896, 10.49, 11.485], [3.619, 3.573, 9.836], [0.971, 0.713, 8.053], [4.201, 2.12, 6.057], [4.209, 0.537, 5.695], [8.827, 8.846, 6.148], [4.722, 3.757, 12.292], [8.631, 0.07, 9.403], [0.707, 1.694, 6.77], [6.186, 9.282, 6.128], [2.077, 8.446, 6.89], [9.853, 7.606, 6.458], [4.667, 9.713, 6.516], [4.718, 3.454, 13.897], [1.429, 1.292, 13.839], [7.535, 6.997, 10.079], [6.579, 4.808, 9.019], [0.854, 7.152, 9.088], [1.36, 7.663, 13.258], [7.365, 2.613, 7.762], [5.28, 6.105, 10.967], [4.688, 10.034, 8.104], [2.433, 2.488, 11.803], [0.429, 6.558, 12.511], [1.015, 8.362, 10.174], [6.123, 3.621, 14.73], [10.065, 7.369, 8.085], [2.804, 2.816, 5.484], [7.881, 3.848, 8.68], [6.157, 9.28, 10.233], [9.405, 3.006, 11.36], [1.689, 9.894, 7.495], [1.978, 3.761, 7.761], [10.42, 4.174, 11.836], [3.595, 8.948, 10.117], [3.549, 8.567, 6.215], [7.71, 10.076, 8.152], [1.397, 1.337, 12.219], [0.88, 5.397, 11.488], [2.926, 2.761, 8.63], [8.186, 3.61, 5.466], [1.425, 3.113, 6.376], [5.321, 7.369, 8.693], [9.934, 9.619, 14.429], [7.17, 8.301, 12.356], [7.462, 8.466, 10.774], [2.578, 8.073, 12.276], [8.297, 2.756, 12.507], [2.262, 9.014, 10.988], [9.304, 6.249, 5.722], [7.235, 2.443, 6.14], [7.643, 9.903, 6.541], [7.726, 0.898, 5.849], [8.833, 3.546, 9.941], [2.453, 5.057, 11.748], [0.268, 4.088, 5.805], [0.856, 7.983, 5.907], [8.139, 4.759, 22.482], [6.958, 7.845, 18.328], [1.595, 3.006, 22.106], [9.408, 4.761, 15.223], [8.137, 1.259, 22.478], [0.124, 10.007, 20.721], [9.51, 8.256, 21.007], [6.63, 0.968, 18.384], [3.911, 8.271, 18.864], [0.122, 3.008, 20.719], [6.044, 6.712, 12.68], [3.829, 3.029, 16.644], [9.376, 8.234, 18.932], [2.846, 10.014, 20.523], [6.77, 5.998, 16.121], [1.596, 10.007, 22.108], [1.596, 6.505, 22.102], [6.846, 6.506, 22.11], [4.12, 1.996, 14.148], [2.794, 3.125, 18.31], [4.262, 8.259, 21.004], [2.844, 9.941, 18.274], [2.89, 8.259, 22.474], [7.543, 9.692, 18.567], [5.307, 4.647, 16.473], [8.838, 0.087, 13.888], [6.843, 3.006, 22.107], [0.329, 10.17, 15.705], [7.644, 2.632, 18.526], [10.115, 4.576, 17.153], [0.447, 1.258, 22.534], [6.393, 3.954, 17.907], [2.89, 4.756, 22.472], [9.51, 1.257, 21.007], [10.179, 1.06, 17.183], [5.699, 8.26, 22.534], [5.372, 3.006, 20.716], [3.932, 6.238, 16.607], [9.316, 1.301, 18.977], [0.454, 8.996, 13.351], [2.695, 1.542, 15.417], [2.848, 6.508, 20.518], [7.572, 5.712, 13.459], [5.374, 6.508, 20.72], [4.257, 1.256, 21.006], [0.449, 4.76, 22.532], [0.864, 10.214, 18.152], [8.098, 10.007, 20.523], [6.845, 10.007, 22.106], [9.508, 4.757, 21.007], [8.14, 8.257, 22.48], [8.363, 6.45, 15.165], [0.449, 8.254, 22.533], [2.935, 6.522, 18.334], [10.359, 8.529, 17.125], [3.875, 4.688, 14.578], [1.462, 4.85, 17.939], [1.301, 2.323, 16.922], [8.769, 10.018, 17.079], [8.096, 6.507, 20.524], [0.124, 6.506, 20.712], [5.698, 4.757, 22.531], [3.54, 1.27, 18.85], [9.01, 4.873, 18.83], [4.261, 4.757, 21.002], [5.696, 1.256, 22.533], [2.843, 3.002, 20.519], [2.889, 1.258, 22.482], [3.961, 4.737, 18.84], [8.094, 3.01, 20.522], [1.643, 7.824, 17.573], [5.376, 10.008, 20.714], [1.93, 7.054, 14.628], [9.039, 2.81, 16.978], [8.41, 0.764, 12.204], [3.194, 10.45, 16.384], [7.974, 3.823, 14.021], [9.404, 6.563, 17.09], [8.291, 6.695, 18.655], [9.375, 8.23, 15.186], [3.524, 6.42, 14.87]]}, "structure_after_r2SCAN": {"cell_angstrom": [10.5, 10.5, 28.0], "elements": "O O O Si O O Si Si O O O O O O Si O O Si Si O O O Si O O Si Si Si Si O O O Si Si O O O O O O O O O Si O Si O O O O O O Si Si Si O Si O Si O Si O O Si O Si Si O O O O O O O Hf O O O Hf O O O Hf O O O O Hf Hf Hf O Hf Hf Hf O Hf Hf O Hf O Hf Hf O O O Hf Hf O O O O O Hf O O O Hf O O O Hf Hf O Hf O Hf Hf O O O O O O O O O Hf O O O O O O O O O Mg O Mg O Al O Al", "tags": "001010111011001110000110000011110101011110001100110011000111111100001100212122211211121222112121112111212212211112122212222121111112221122221212111111111", "positions_angstrom": [[1.993, 1.491, 9.06], [4.124, 2.274, 7.663], [10.31, 1.355, 11.708], [9.264, 4.665, 6.139], [8.608, 9.366, 10.605], [5.684, 2.677, 5.632], [4.838, 8.89, 9.28], [3.204, 3.525, 11.51], [8.261, 1.275, 10.388], [8.797, 4.752, 7.693], [4.572, 6.734, 14.108], [0.743, 5.743, 9.865], [2.145, 7.383, 8.123], [10.11, 0.345, 8.815], [6.082, 6.221, 9.546], [1.869, 10.294, 11.728], [3.573, 3.421, 9.943], [0.971, 0.713, 8.053], [4.201, 2.12, 6.057], [4.209, 0.537, 5.695], [8.827, 8.846, 6.148], [4.55, 3.509, 12.46], [8.643, 0.059, 9.409], [0.707, 1.694, 6.77], [6.186, 9.282, 6.128], [2.077, 8.446, 6.89], [9.853, 7.606, 6.458], [4.667, 9.713, 6.516], [4.448, 3.069, 14.035], [1.196, 1.062, 14.019], [7.454, 7.037, 9.971], [6.543, 4.833, 8.877], [0.854, 7.152, 9.088], [1.172, 7.317, 13.256], [7.365, 2.613, 7.762], [5.267, 5.933, 10.923], [4.688, 10.034, 8.104], [2.318, 2.284, 11.966], [0.242, 6.262, 12.437], [0.941, 8.352, 10.183], [5.848, 3.24, 14.881], [10.065, 7.369, 8.085], [2.804, 2.816, 5.484], [7.881, 3.848, 8.68], [6.061, 9.307, 10.258], [9.219, 2.666, 11.262], [1.689, 9.894, 7.495], [1.978, 3.761, 7.761], [10.401, 3.815, 11.599], [3.518, 8.914, 10.19], [3.549, 8.567, 6.215], [7.71, 10.076, 8.152], [1.282, 1.136, 12.398], [0.754, 5.141, 11.386], [2.926, 2.761, 8.63], [8.186, 3.61, 5.466], [1.425, 3.113, 6.376], [5.201, 7.368, 8.729], [9.653, 9.162, 14.562], [6.952, 8.065, 12.352], [7.3, 8.412, 10.81], [2.396, 7.812, 12.299], [8.237, 2.492, 12.558], [2.188, 8.874, 11.088], [9.304, 6.249, 5.722], [7.235, 2.443, 6.14], [7.643, 9.903, 6.541], [7.726, 0.898, 5.849], [8.618, 3.619, 10.046], [2.327, 4.858, 11.761], [0.268, 4.088, 5.805], [0.856, 7.983, 5.907], [7.557, 4.264, 22.699], [6.473, 7.425, 18.539], [1.013, 2.512, 22.323], [8.982, 4.335, 15.427], [7.555, 0.765, 22.694], [-0.459, 9.513, 20.937], [8.928, 7.762, 21.224], [6.139, 0.504, 18.548], [3.384, 7.78, 19.079], [-0.461, 2.514, 20.936], [5.842, 6.464, 12.717], [3.426, 2.586, 16.857], [8.885, 7.764, 19.141], [2.264, 9.52, 20.74], [6.376, 5.592, 16.34], [1.014, 9.513, 22.325], [1.014, 6.011, 22.318], [6.264, 6.012, 22.326], [3.867, 1.609, 14.323], [2.342, 2.641, 18.503], [3.68, 7.764, 21.221], [2.376, 9.468, 18.46], [2.308, 7.765, 22.691], [7.108, 9.263, 18.734], [4.945, 4.22, 16.608], [8.596, -0.358, 13.957], [6.26, 2.512, 22.323], [-0.062, 9.737, 15.893], [7.165, 2.149, 18.716], [9.631, 4.141, 17.37], [-0.135, 0.764, 22.751], [5.926, 3.475, 18.09], [2.308, 4.262, 22.689], [8.927, 0.763, 21.224], [9.761, 0.581, 17.382], [5.116, 7.766, 22.751], [4.79, 2.512, 20.933], [3.53, 5.782, 16.768], [8.778, 0.741, 19.17], [0.245, 8.617, 13.51], [2.429, 1.144, 15.62], [2.266, 6.014, 20.735], [7.274, 5.412, 13.585], [4.792, 6.014, 20.937], [3.675, 0.762, 21.223], [-0.133, 4.265, 22.749], [0.396, 9.711, 18.373], [7.515, 9.513, 20.74], [6.263, 9.513, 22.323], [8.926, 4.263, 21.224], [7.558, 7.763, 22.697], [7.968, 6.036, 15.367], [-0.133, 7.76, 22.75], [2.477, 6.032, 18.486], [9.906, 8.066, 17.321], [3.562, 4.246, 14.762], [0.984, 4.365, 18.123], [0.922, 1.794, 17.137], [8.342, 9.54, 17.228], [7.514, 6.013, 20.741], [-0.458, 6.012, 20.929], [5.115, 4.263, 22.748], [3.064, 0.783, 19.083], [8.494, 4.429, 19.038], [3.679, 4.262, 21.219], [5.114, 0.762, 22.75], [2.261, 2.508, 20.736], [2.306, 0.764, 22.699], [3.447, 4.265, 19.077], [7.512, 2.516, 20.739], [1.181, 7.312, 17.687], [4.794, 9.514, 20.93], [1.719, 6.647, 14.605], [8.635, 2.351, 17.237], [8.52, 0.459, 12.276], [2.808, 10.008, 16.602], [7.674, 3.471, 14.046], [8.932, 6.13, 17.301], [7.777, 6.244, 18.86], [9.071, 7.765, 15.304], [3.265, 6.005, 14.98]]}, "run_times": ["melt and quench of 2 cells with the learned potential PET-MAD, 64 runs (153 atoms): 1,910 to 5,342 s each on 4 vCPUs (AMD EPYC, Intel Xeon).", "r²SCAN relaxation, 128 runs (153 atoms): 105 to 599 s each on 16 vCPUs (AMD EPYC, Intel Xeon).", "HSE06 single point, 3 runs (153 atoms): 315 to 392 s each on 16 vCPUs (AMD EPYC)."]}